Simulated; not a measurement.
{"formula": "BaMgPtGa2", "space_group": "Imm2", "property": "orbital make-up of the electronic states", "method": {"name": "r²SCAN, with Löwdin's projections of the states", "program": "our DFT code", "known_error": "In our tests on 61 crystals, our DFT code and VASP agreed within 0.05 eV on a centre and 1 point on a share nine times in ten, but another choice of orbitals often changes a share by 10 to 60% of itself, and typically moves a centre by 0.1 eV, or by 0.3 for an early metal's d and 0.7 for a metal's p."}, "notes": ["Our DFT code projects the states on free atoms' orbitals, made orthogonal by Löwdin's method, and our own script averages over energy, so counts and shares are approximate.", "A shell's centre is the mean energy of the middle 80% of its filled states, over all its element's atoms, and its marks are the means around their 10% and 90% points. Its count includes its share of the bonds, so a formally empty shell has one too.", "Energies are from the Fermi level, and states are counted down to −12 eV, or −17 for Ba 5p, Ga 4s and Ga 4p. A shell may have gaps between its marks, so its centre is a mean and needn't be a level. Weight in a distant band can pull a mark far out, and the centre too.", "Densities of states are of both spins, and are converged to about 5%, except beside narrow peaks and in dips. Those at the Fermi level are averaged over about 0.1 eV, so beside a steep edge they take in its tail.", "The rest of the states lies in shells that aren't named, such as most elements' outer s, or in no orbital, as between the atoms. Most metals' empty p shells aren't projected on, so their neighbours' counts and shares take in part of that weight.", "The empty d shell of Ba is projected on for the shares, and not for the counts.", "The d shell of Ba is wide enough to take in part of the neighbours' states, so its weight at the Fermi level can be too high.", "These states are calculated without spin–orbit coupling, which would split Ba 5p and Pt 5d."], "structure": {"cell": {"a": 4.571, "b": 4.534, "c": 10.968}, "sites": [["Ba", "2a", 0, 0, 0], ["Mg", "2b", 0, 0.5, 0.2514], ["Pt", "2a", 0, 0, 0.3763], ["Ga", "2a", 0, 0, 0.6078], ["Ga", "2b", 0, 0.5, 0.7552]], "relaxed_in": "r²SCAN", "starting_structure": "a calculated one from the Alexandria database"}, "values": {"filled_shells": {"Ba 5p": {"electrons_per_atom": 5.9, "centre_eV": -13.38, "lower_mark_eV": -13.5, "upper_mark_eV": -12.4}, "Pt 5d": {"electrons_per_atom": 9.3, "centre_eV": -3.14, "lower_mark_eV": -4.0, "upper_mark_eV": -2.0}, "Ga 4s": {"electrons_per_atom": 1.4, "centre_eV": -6.06, "lower_mark_eV": -8.1, "upper_mark_eV": -1.8}, "Ga 4p": {"electrons_per_atom": 2.6, "centre_eV": -2.38, "lower_mark_eV": -6.8, "upper_mark_eV": -0.3}}, "states_at_the_fermi_level_per_eV_per_atom": 0.41, "mean_states_per_eV_per_atom_in_ranges_from_the_fermi_level": {"−1.5 to 0 eV": 0.51, "−0.3 to 0 eV": 0.51, "0 to 0.3 eV": 0.45, "0 to 1.5 eV": 0.41}, "shares_at_the_fermi_level_percent": {"Ga 4p": 48, "Ba 5d": 23, "Pt 5d": 12, "Ga 4s": 5, "the rest": 12}, "states_at_the_fermi_level_per_eV_per_atom_of_its_element": {"Ba 5d": 0.47, "Pt 5d": 0.25, "Ga 4s": 0.052, "Ga 4p": 0.49}}, "ground_state": {"method": "r²SCAN", "program": "our DFT code", "energy_above_hull_meV_per_atom": 77, "magnetic_order": "none"}, "notes_on_the_results": {"notes": ["Within 1.5 eV of the Fermi level the density of states, per eV and atom and averaged over about 0.1 eV, is highest (0.62) at −0.65 eV. It stays above half of that from −1.68 to +1.43 eV, which reaches beyond those 1.5 eV. Within 1.5 eV of the Fermi level it is lowest (0.30) at the upper end of that range."]}, "run_times": {"this_property": ["Our DFT code, r²SCAN single point with density of states, 2 runs (5 atoms, 9×9×9 k-mesh, 16×16×16 k-mesh for the density of states): 29 to 32 s each on 16 vCPUs (AMD EPYC).", "Of these, the runs added for the analysis of the shells (methods run: r²SCAN) used 7.7 vCPU-minutes.", "Of these, the runs added for the analysis of the Fermi level (methods run: r²SCAN) used 8.5 vCPU-minutes.", "A calculation may also rest on runs that weren't added for it."]}}